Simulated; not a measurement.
{"formula": "BaPd4In6", "space_group": "P-6m2", "property": "orbital make-up of the electronic states", "method": {"name": "r²SCAN, with Löwdin's projections of the states", "program": "our DFT code", "known_error": "In our tests on 61 crystals, our DFT code and VASP agreed within 0.05 eV on a centre and 1 point on a share nine times in ten, but another choice of orbitals often changes a share by 10 to 60% of itself, and typically moves a centre by 0.1 eV, or by 0.3 for an early metal's d and 0.7 for a metal's p."}, "notes": ["Our DFT code projects the states on free atoms' orbitals, made orthogonal by Löwdin's method, and our own script averages over energy, so counts and shares are approximate.", "A shell's centre is the mean energy of the middle 80% of its filled states, over all its element's atoms, and its marks are the means around their 10% and 90% points. Its count includes its share of the bonds, so a formally empty shell has one too.", "Energies are from the Fermi level, and states are counted down to −12 eV, or −17 for Ba 5p, In 5s and In 5p. A shell may have gaps between its marks, so its centre is a mean and needn't be a level. Weight in a distant band can pull a mark far out, and the centre too.", "Densities of states are of both spins, and are converged to about 5%, except beside narrow peaks and in dips. Those at the Fermi level are averaged over about 0.1 eV, so beside a steep edge they take in its tail.", "The rest of the states lies in shells that aren't named, such as most elements' outer s, or in no orbital, as between the atoms. Most metals' empty p shells aren't projected on, so their neighbours' counts and shares take in part of that weight.", "The empty d shell of Ba is projected on for the shares, and not for the counts.", "The d shell of Ba is wide enough to take in part of the neighbours' states, so its weight at the Fermi level can be too high.", "These states are calculated without spin–orbit coupling, which would split Ba 5p and In 5p."], "values": {"filled_shells": {"Ba 5p": {"electrons_per_atom": 5.9, "centre_eV": -13.57, "lower_mark_eV": -13.7, "upper_mark_eV": -12.8}, "Pd 4d": {"electrons_per_atom": 9.4, "centre_eV": -3.06, "lower_mark_eV": -4.4, "upper_mark_eV": -1.9}, "In 5s": {"electrons_per_atom": 1.2, "centre_eV": -5.48, "lower_mark_eV": -8.4, "upper_mark_eV": -1.2}, "In 5p": {"electrons_per_atom": 2.0, "centre_eV": -3.15, "lower_mark_eV": -7.3, "upper_mark_eV": -0.5}}, "states_at_the_fermi_level_per_eV_per_atom": 0.33, "mean_states_per_eV_per_atom_in_ranges_from_the_fermi_level": {"−1.5 to 0 eV": 0.45, "−0.3 to 0 eV": 0.34, "0 to 0.3 eV": 0.36, "0 to 1.5 eV": 0.32}, "shares_at_the_fermi_level_percent": {"In 5p": 48, "Pd 4d": 22, "In 5s": 12, "Ba 5d": 11, "the rest": 6}, "states_at_the_fermi_level_per_eV_per_atom_of_its_element": {"Ba 5d": 0.38, "Pd 4d": 0.2, "In 5s": 0.075, "In 5p": 0.29}}, "structure": {"cell": {"a": 7.884, "c": 4.425}, "sites": [["Ba", "1a", 0, 0, 0], ["Pd", "1c", "1/3", "2/3", 0], ["Pd", "3k", 0.7901, 0.2099, 0.5], ["In", "3j", 0.5343, 0.4657, 0], ["In", "3k", 0.1991, 0.8009, 0.5]], "relaxed_in": "r²SCAN", "starting_structure": "a calculated one from the Alexandria database"}, "ground_state": {"method": "r²SCAN", "program": "our DFT code", "energy_above_hull_meV_per_atom": 3, "magnetic_order": "none"}, "notes_on_the_results": {"notes": ["Within 1.5 eV of the Fermi level the density of states, per eV and atom and averaged over about 0.1 eV, is highest (0.55) at −1.25 eV. Within 1.5 eV of the Fermi level it is lowest (0.26) at +0.75 eV."]}, "run_times": {"this_property": ["Our DFT code, r²SCAN single point with density of states, 2 runs (11 atoms, 200 k-points, 1,500-point k-mesh for the density of states): 19 to 26 s each on 16 vCPUs (AMD EPYC).", "Of these, the runs added for the analysis of the shells (methods run: r²SCAN) used 5.1 vCPU-minutes.", "Of these, the runs added for the analysis of the Fermi level (methods run: r²SCAN) used 6.9 vCPU-minutes.", "A calculation may also rest on runs that weren't added for it."]}}